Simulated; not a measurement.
{"formula": "SrZnO2", "space_group": "Pnma", "property": "point defect", "of": {"defect": "Li on Zn's site"}, "method": {"name": "DD-RSH-CAM supercell at one k-point, with the atoms relaxed from where r²SCAN left them after a search in PBEsol, and corrected for its size, with r²SCAN's changes of energy in a larger supercell of 192 atoms", "program": "VASP 6.6.1, with our DFT code for the band gap and the permittivities, and pydefect 0.10.1 for the correction", "known_error": "Four deep acceptors' levels were 0.4 to 1.2 eV deeper than measured; those tests had no larger supercell and no relaxation in the hybrid."}, "notes": ["Charges from +1 to −1 were calculated, in a supercell of 96 atoms whose images lie 11.6 Å apart. There, at one mean-value k-point, away from Γ, VASP relaxed 15 defect structures with PBEsol, and then, with r²SCAN, the best at each charge that the defect held. A relaxation stops, often at its first step in the second functional, once it is predicted to gain under 4 meV more in the first or 8 meV in the second, and that gain is counted. One that runs out of steps may have up to 50 meV left. The size correction (after Kumagai and Oba) uses a static permittivity of 12.0 to 15.2 by axis.", "This Li has no valence electron left to give once the defect's charge is −1, so at +1 the further holes are on the host's atoms. Only the nearest neighbours are listed, so longer bonds may be left out.", "The remaining notes are on the crystal's structure and ground state.", "The gap in r²SCAN is typically 20 to 30% too narrow, by our tests."], "caution": "Some of these results are doubtful; see the notes after them.", "structure": {"cell": {"a": 5.818, "b": 3.337, "c": 11.331}, "sites": [["Sr", "4c", 0.1924, 0.25, 0.131], ["Zn", "4c", 0.2934, 0.25, 0.8688], ["O", "4c", 0.0489, 0.25, 0.7418], ["O", "4c", 0.2619, 0.25, 0.4585]], "relaxed_in": "r²SCAN", "starting_structure": "a measured one from the Crystallography Open Database"}, "values": {"host_band_gap_eV": 5.32, "stable_charges": [1, 0, -1], "further_charges_may_be_stable": true, "transition_levels": [{"charges": "+1/0", "above_valence_band_eV": 1.45, "below_conduction_band_eV": 3.87}, {"charges": "0/-1", "above_valence_band_eV": 1.53, "below_conduction_band_eV": 3.78}], "capture_of_a_carrier": {"charge_before": 0, "captures": "electron", "zero_phonon_line_eV": 3.78, "relaxation_energy_eV": 1.37, "mean_phonon_energy_meV": 49, "huang_rhys_factor": 28.1, "classical_barrier_to_nonradiative_capture_eV": 1.07, "emission_peak_if_radiative_eV": 2.42, "emission_width_at_300_K_eV": 0.71}}, "ground_state": {"method": "r²SCAN", "program": "our DFT code", "energy_above_hull_meV_per_atom": 0, "magnetic_order": "none"}, "notes_on_the_results": {"notes": ["VASP then relaxed the perfect cell and four of the defect's structures in DD-RSH-CAM, on the same lattice. The perfect cell's atoms moved by up to 0.03 Å, which gained 0.05 eV, and the defect's structures were given the same moves beforehand. The valence-band top is the perfect cell's highest level, moved by r²SCAN's step from its k-point to the true top, and the gap of 5.3 eV is DD-RSH-CAM's by our DFT code. DD-RSH-CAM's share of exact exchange falls from 100% at short range to 26% at long range, which is the inverse of the crystal's electronic permittivity, and is half way between at 0.3 Å.", "With r²SCAN, VASP also relaxed the states that are stable or nearly so in a larger supercell, of 192 atoms whose images lie 15.1 Å apart, and corrected them likewise. That changed their energies by 0.00 eV at 0 and −0.02 eV at −1. DD-RSH-CAM wasn't run in that cell, and its energies at those charges are given the same changes.", "As the Fermi level rises through the gap, the defect's charge goes from +1 to 0, then −1. (+1/0) lies 1.45 eV above the valence-band top and 3.87 eV below the conduction-band bottom. (0/−1) lies 1.53 eV above the valence-band top and 3.78 eV below the conduction-band bottom.", "Counting from the valence-band top, the study from r²SCAN's energies, in HSE06's gap of 3.8 eV, has (0/−1) at 0.76 eV. That puts (0/−1) 3.09 eV below HSE06's conduction-band bottom. That study's energy at a charge of 0 isn't plain r²SCAN's, whose self-interaction tends to spread a carrier. The trapped hole's energy is taken from its orbital, as calculated in the same structure without that carrier.", "At a charge of −1, it has 4 O at 1.94 to 2.09 Å, where Zn had 4 O at 1.95 to 2.02 Å. At a charge of 0, with one unpaired electron and 80% of the atoms' spin on one O, it has 4 O at 1.96 to 2.12 Å, where Zn had 4 O at 1.95 to 2.02 Å. At a charge of +1, it has 4 O at 1.77 to 2.16 Å, where Zn had 4 O at 1.95 to 2.02 Å, and lies 0.4 Å off the site, and one O atom has moved 1.2 Å off its site, and two O have formed a bond of 1.48 Å.", "The defect's own relaxation in DD-RSH-CAM gained 0.09 eV at +1, 0.23 eV at 0 and 0.02 eV at −1. With self-interaction taken out, the study in r²SCAN traps a hole 0.76 eV from the valence-band top, at a charge of 0. Methods can differ by half an eV or more on such a carrier, even on one structure.", "At a charge of 0 the defect can capture an electron from the conduction-band bottom, which frees 3.78 eV. The atoms then move, by 3.3 amu^½ Å in mass-weighted distance, and give 1.37 eV to phonons, so the emission peaks at 2.42 eV. Of that relaxation, 0.34 eV is the correction for the cell's size, mostly for the ions' polarisation beyond it. The motion and its forces are only those within the cell. By the forces that set off that motion, the phonons' mean energy is 49 meV, and so the Huang–Rhys factor is 28. That makes the band 0.61 eV wide at half its height in the cold, and 0.71 eV at 300 K. The two states' parabolas cross 1.1 eV up, which is the classical barrier to capture without light. Any error in DD-RSH-CAM's gap passes into these energies. Stiff modes rule the phonons' mean energy, so the Huang–Rhys factor is a lower bound. This hybrid's light wasn't checked against measurement.", "No starting structure put a second hole into the first one's distortion, so a state with two may lie lower than any here, which would deepen its level or add one.", "The charge 0 is stable by only 0.04 eV, which is within this method's error, so it may not be stable at all. In our tests on nine oxides of Zn, Cd or main-group metals, DD-RSH-CAM's gap was always wider than the measured one, by 0.7 eV on average. So this gap may be too wide, and levels may lie nearer one edge or both than is given.", "The remaining notes are on the crystal's structure and ground state.", "Learned potentials relaxed some other structures of this formula and put them higher, and DFT didn't calculate them, so one may still be lower."]}, "run_times": {"this_property": ["Our DFT code, r²SCAN DFPT permittivity and Born charges with their ground state (16 atoms, 64 k-points, further k-points of its own for the field's response): 50 s on 4 vCPUs (Intel Xeon Platinum 8488C).", "Our DFT code, RPA@r²SCAN dielectric matrix at one q-point with its ground state (16 atoms, 4 k-points, 918 empty bands, 150 eV screening cutoff): 22 s on 16 vCPUs (AMD EPYC).", "Our DFT code, DD-RSH-CAM single point (16 atoms, 40 k-points): 1.7 min on 16 vCPUs (Intel Xeon).", "Our DFT code, DD-RSH-CAM's screened stand-in single point with band energies (16 atoms, 40 k-points, bands at 3 k-points): 51 s on 16 vCPUs (AMD EPYC).", "Our DFT code, r²SCAN single point (16 atoms, 40 k-points): 11 s on 4 vCPUs (Intel Xeon 6975P-C).", "Our DFT code, HSE06 single point with band energies (16 atoms, 40 k-points, bands at 3 k-points): 47 s on 16 vCPUs (AMD EPYC 9R45).", "Our DFT code, r²SCAN single point with band energies (16 atoms, 135 k-points, bands at 4 k-points): 17 s on 4 vCPUs (Intel Xeon 6975P-C).", "Our DFT code, r²SCAN DFPT Γ-point phonons, permittivity and Born charges with their ground state (16 atoms, 64 k-points, further k-points of its own for the field's response): 5 s on one H100 GPU.", "pydefect, finite-size charge corrections, 28 runs: 2 to 4 s each on 4 vCPUs, summing to 65 s.", "Its runs, timed or not, include those on the perfect crystal, and the semilocal search for the defect's structures."]}}